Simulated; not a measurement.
{"material": "Hf2PdH2", "space_group": "I4/mmm (139)", "method": "Plane-wave PAW DFT in our DFT code, on a perfect, fully ordered crystal, which may really be disordered, or stable only at another pressure or temperature. The main method, r²SCAN, relaxed it at 0 K within its space group, and searched its primitive cell for a lower electronic or magnetic state. Its Fermi surface is in r²SCAN, PBEsol, LAK (the meta-GGA of Lebeda, Aschebrock and Kümmel), HSE06 and r²SCAN with spin–orbit coupling, all from that structure and any moments, with no further search. Spin–orbit coupling is left out unless it's named. The interpolated bands were cut into sheets at a row of energies, for a thermal mean at 295 K, and Chambers's formula was summed over the electrons' semiclassical orbits on them, without magnetic breakdown. Except in any section on phonons, the scattering isn't calculated. Every state is assumed to have either the same mean free path λ or the same relaxation time, whose size then cancels from the weak-field Hall coefficient.", "definitions": "The Hall tensor R is that of E = (R B) × J, and is negative for electrons. Its mean is a third of its trace. The Hall density is 1/|eR|, from that mean, and counts the carriers only for a single round pocket. ρλ is the resistivity times an equal path, and its mean is that of the mean conductivity. The Hall mobility is the size of the mean R over the mean resistivity, so in an anisotropic metal it mixes directions. It's left out where the anisotropy is extreme, or puts it above the mobility for every choice of axes. The ballistic conductance is per area of the named plane. x lies along a, y in the plane of a and b, and z at right angles to both.", "tests": "Our tests, as shares of a Hall tensor's largest component (or of 0.5e-10 m³/C, if that is more), for assumed scattering: in the main method, finer meshes and sheets moved about 4,000 metals' tensors at 0 K by a median 0.3%, about one in 100 by over 10%, and the worst by 56%. Our own sum over the triangles stands in for the orbits where the usual sheets failed, where ρλ differs over tenfold between directions, or where the tensors at 0 and 295 K lie very far apart. In PBEsol, VASP with BoltzTraP2 repeated 131 cells of up to 8 atoms within a median 2.5% for equal paths and 5% for equal times, though a tenth were over about 20% off, and the worst 73%. The finer settings moved the mean transverse magnetoresistance at 100 T nm by a median 0.3% of itself and up to 20%, where it's over 0.001%. HSE06's k-mesh is twice as coarse as the others', and neither it nor the phonons' meshes were tested.", "lab_check": "Our Hall coefficients missed their lab check, which was fixed beforehand for equal paths. In 15 nonmagnetic compounds at room temperature, two of them silicides and none an aluminide, the main method's differed from the measured ones by a median 59%, with one sign wrong, and 5 of 14 elements' signs were wrong too. For equal times the compounds' differed by 57%, with no sign wrong. With the phonons' own scattering they differed by 39%, with no sign wrong, in the 14 that gave a value. Most of the measurements are of films or were read off figures, and three doubtful ones were left out. Other studies of three of our worst misses, which we looked for only afterwards, differ from those used by up to tenfold and lie nearer to ours, so these figures may overstate our errors up to twofold.", "series": ["Crystals in I4/mmm with 2 H, 1 Pd and 2 X in the primitive cell: Hall coefficients"], "doubts": ["Some of these results are doubtful; see the notes after them."], "with_the_phonons'_scattering": "Its phonons weren't calculated, so its stability is unchecked too.", "Hall_coefficient_at_295_K_for_assumed_scattering_1e-10_m3_C": {"r²SCAN": {"equal_mean_free_paths": {"field along a": -1.23, "field along c": -0.261, "mean": -0.905}, "equal_relaxation_times": {"field along a": -1.01, "field along c": 0.554, "mean": -0.491}}, "PBEsol": {"equal_mean_free_paths": {"field along a": -1.17, "field along c": -0.403, "mean": -0.912}, "equal_relaxation_times": {"field along a": -1.08, "field along c": 0.533, "mean": -0.546}}, "LAK": {"equal_mean_free_paths": {"field along a": -1.18, "field along c": -0.007, "mean": -0.79}, "equal_relaxation_times": {"field along a": -0.855, "field along c": 0.583, "mean": -0.376}}, "HSE06": {"equal_mean_free_paths": {"field along a": -1.43, "field along c": 0.656, "mean": -0.734}, "equal_relaxation_times": {"field along a": -1.0, "field along c": 1.04, "mean": -0.322}}, "r²SCAN with spin–orbit coupling": {"equal_mean_free_paths": {"field along a": -1.42, "field along c": -0.408, "mean": -1.08}, "equal_relaxation_times": {"field along a": -1.2, "field along c": 0.414, "mean": -0.659}}}, "its_mean_for_equal_paths": {"sign": "All 5 methods with a value have it negative, though they share that assumption.", "range_across_methods_1e-10_m3_C": 0.346, "as_percent_of_their_mean_size": 39.0}, "from_that_mean": {"r²SCAN": {"sign": "as of electrons", "Hall_density_1e22_per_cm3": 6.89, "Hall_density_per_atom": 0.861, "Hall_mobility_for_each_nm_of_path_cm2_V_s": 1.07}, "PBEsol": {"sign": "as of electrons", "Hall_density_1e22_per_cm3": 6.84, "Hall_density_per_atom": 0.854, "Hall_mobility_for_each_nm_of_path_cm2_V_s": 1.09}, "LAK": {"sign": "as of electrons", "Hall_density_1e22_per_cm3": 7.9, "Hall_density_per_atom": 0.987, "Hall_mobility_for_each_nm_of_path_cm2_V_s": 0.929}, "HSE06": {"sign": "as of electrons", "Hall_density_1e22_per_cm3": 8.5, "Hall_density_per_atom": 1.06, "Hall_mobility_for_each_nm_of_path_cm2_V_s": 0.832}, "r²SCAN with spin–orbit coupling": {"sign": "as of electrons", "Hall_density_1e22_per_cm3": 5.76, "Hall_density_per_atom": 0.719, "Hall_mobility_for_each_nm_of_path_cm2_V_s": 1.23}}, "by_band_in_r²SCAN_for_equal_paths": {"about": "The bands near the Fermi level, upwards in energy, but for those with next to no part. Two that a screw axis sticks together on a face of the zone count as one.", "bands": [{"percent_of_the_conductivity": 41.3, "part_of_the_mean_Hall_coefficient_1e-10_m3_C": 1.06}, {"percent_of_the_conductivity": 58.7, "part_of_the_mean_Hall_coefficient_1e-10_m3_C": -1.96}]}, "magnetoresistance": {"about": "The rise of the resistivity in a field, in % and to no finer than 0.001, for equal paths. It depends only on the field times the path. A mean is over fields and currents along x, y and z. These values have no lab check.", "transverse_mean": {"r²SCAN": {"100 T nm": 1.1, "1000 T nm": 33.0}, "PBEsol": {"100 T nm": 1.1, "1000 T nm": 34.0}, "LAK": {"100 T nm": 1.0, "1000 T nm": 31.0}, "HSE06": {"100 T nm": 1.0, "1000 T nm": 31.0}, "r²SCAN with spin–orbit coupling": {"100 T nm": 0.86, "1000 T nm": 32.0}}, "longitudinal_mean": {"r²SCAN": {"100 T nm": 0.53, "1000 T nm": 14.0}, "PBEsol": {"100 T nm": 0.57, "1000 T nm": 15.0}, "LAK": {"100 T nm": 0.55, "1000 T nm": 14.0}, "HSE06": {"100 T nm": 0.54, "1000 T nm": 15.0}, "r²SCAN with spin–orbit coupling": {"100 T nm": 0.36, "1000 T nm": 12.0}}, "in_r²SCAN_at_100_T_nm": {"field along x": {"current along x": 0.59, "current along y": 1.3, "current along z": 0.81}, "field along y": {"current along x": 1.3, "current along y": 0.59, "current along z": 0.81}, "field along z": {"current along x": 1.1, "current along y": 1.1, "current along z": 0.42}}}, "Fermi_surface": {"r²SCAN": {"rho_lambda_1e-16_ohm_m2": {"along a": 8.34, "along c": 8.62, "mean": 8.43}, "mean_speed_1e5_m_s": 4.45, "ballistic_conductance_1e15_S_m2": {"(001)": 0.82, "(100)": 0.876, "(110)": 0.862, "(101)": 0.885, "(111)": 0.874}}, "PBEsol": {"rho_lambda_1e-16_ohm_m2": {"along a": 8.22, "along c": 8.73, "mean": 8.38}, "mean_speed_1e5_m_s": 4.27, "ballistic_conductance_1e15_S_m2": {"(001)": 0.83, "(100)": 0.887, "(110)": 0.879, "(101)": 0.893, "(111)": 0.888}}, "LAK": {"rho_lambda_1e-16_ohm_m2": {"along a": 8.64, "along c": 8.24, "mean": 8.5}, "mean_speed_1e5_m_s": 4.55, "ballistic_conductance_1e15_S_m2": {"(001)": 0.829, "(100)": 0.851, "(110)": 0.84, "(101)": 0.864, "(111)": 0.853}}, "HSE06": {"rho_lambda_1e-16_ohm_m2": {"along a": 9.08, "along c": 8.37, "mean": 8.83}, "mean_speed_1e5_m_s": 5.1, "ballistic_conductance_1e15_S_m2": {"(001)": 0.806, "(100)": 0.811, "(110)": 0.803, "(101)": 0.828, "(111)": 0.817}}, "r²SCAN with spin–orbit coupling": {"rho_lambda_1e-16_ohm_m2": {"along a": 8.92, "along c": 8.72, "mean": 8.85}, "mean_speed_1e5_m_s": 4.25, "ballistic_conductance_1e15_S_m2": {"(001)": 0.801, "(100)": 0.833, "(110)": 0.806, "(101)": 0.842, "(111)": 0.819}}}, "at_0_K": {"Hall_coefficient_1e-10_m3_C": {"r²SCAN": {"equal_mean_free_paths": {"field along a": -1.28, "field along c": -0.954, "mean": -1.17}, "equal_relaxation_times": {"field along a": -1.03, "field along c": 0.499, "mean": -0.521}}}, "largest_change_of_a_component_with_finer_meshes_and_sheets_in_r²SCAN": {"equal_mean_free_paths": {"1e-10_m3_C": 0.001, "percent_of_the_largest_component": 0.1}, "equal_relaxation_times": {"1e-10_m3_C": 0.001, "percent_of_the_largest_component": 0.1}}}, "copper_calculated_likewise": {"Hall_coefficient_at_295_K_1e-10_m3_C": {"with_the_phonons'_scattering": {"r²SCAN": -0.399, "PBEsol": -0.389, "RPBE": -0.477}, "equal_mean_free_paths": {"r²SCAN": -0.357, "PBEsol": -0.358, "LAK": -0.35, "HSE06": -0.375}, "equal_relaxation_times": {"r²SCAN": -0.452, "PBEsol": -0.453, "LAK": -0.444, "HSE06": -0.472}}, "transverse_magnetoresistance_at_100_T_nm_percent": {"r²SCAN": 0.027, "PBEsol": 0.027, "LAK": 0.027, "HSE06": 0.028}}, "structure_in_r²SCAN": {"conventional_cell": {"lengths_A": [3.2186, 3.2186, 12.0531], "angles_deg": [90.0, 90.0, 90.0]}, "primitive_vectors_A": [[-1.6093, 1.6093, 6.0266], [1.6093, -1.6093, 6.0266], [1.6093, 1.6093, -6.0266]], "fractional_sites": [["Hf", 0.3579, 0.3579, 0.0], ["Hf", 0.6421, 0.6421, 0.0], ["Pd", 0.0, 0.0, 0.0], ["H", 0.75, 0.25, 0.5], ["H", 0.25, 0.75, 0.5]]}, "notes_on_the_results": {"doubts": ["In HSE06 the program warned of a possible lower state, with a gap or unpaired spins, though true metals can get that warning too. None was searched for.", "For a field along at least one axis, the Hall coefficient's sign depends on the scattering."]}, "run_times": ["r²SCAN relaxation of the crystal, with a search for lower electronic states, in our DFT code (5 atoms): 352 s on 32 vCPUs (AMD EPYC).", "r²SCAN Fermi sheets at 295 K, with their orbits in a magnetic field, in our DFT code (5 atoms): 551 s on 16 vCPUs (Intel Xeon).", "r²SCAN Fermi sheets at 0 K, with their orbits in a magnetic field, in our DFT code, 2 runs (5 atoms): 39 to 102 s each on 16 vCPUs (AMD EPYC).", "PBEsol Fermi sheets at 295 K, with their orbits in a magnetic field, in our DFT code (5 atoms): 294 s on 16 vCPUs (Intel Xeon).", "LAK Fermi sheets at 295 K, with their orbits in a magnetic field, in our DFT code (5 atoms): 154 s on 16 vCPUs (AMD EPYC).", "HSE06 Fermi sheets at 295 K, with their orbits in a magnetic field, in our DFT code (5 atoms): 352 s on 16 vCPUs (AMD EPYC 9755).", "r²SCAN with spin–orbit coupling Fermi sheets at 295 K, with their orbits in a magnetic field, in our DFT code (5 atoms): 101 s on 16 vCPUs (AMD EPYC)."]}